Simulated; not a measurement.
{"formula": "SrMgNi(PO4)2", "space_group": "P-1", "property": "relaxed structure and formation energy", "method": {"name": "r²SCAN+U (U = 2.4 eV on Ni)", "program": "dft", "known_error": "On oxides and halides with a U in our tests, it missed measured formation enthalpies by 0.03 eV per atom and volumes by 1% on average. Its competing phases and elements may have used any of our builds. Put on one zero, their energies agreed within 0.13 meV per atom in nine of ten, but about one magnetic run in fifty ended in another state."}, "notes": ["A learned potential took the relaxation's first steps, and DFT finished it. No distortion of lower symmetry was looked for, except any that an order of spins or orbitals brings, so the crystal may be unstable against one.", "The hull is built from a list of measured and predicted phases of these elements, in the same method. Most of those were relaxed by a learned potential and then loosely by DFT, which in a few left the potential's cell as it was.", "The energies of the metals with a U, and of O₂, F₂ and Cl₂, each have a shift that is fitted to measured formation enthalpies.", "A label such as P1 counts that element's sites, in the structure's order.", "Our list of phases has no other structure of this formula, so none was compared.", "The relaxed crystal is itself among the listed phases, one from the Materials Project.", "Its gap is called direct or indirect in the zone of the magnetic cell, which is twice as large as the crystal's primitive cell and folds its bands.", "In our tests on oxides of divalent Mn or Ni, the gap in r²SCAN with a U was mostly too narrow, by up to 1.8 eV.", "r²SCAN+U can choose the wrong magnetic order, or give one to a crystal that really has none."], "structure": {"cell": {"a": 5.466, "b": 6.763, "c": 9.187, "alpha": 110.67, "beta": 101.03, "gamma": 98.06}, "sites": [["Sr", "2i", 0.2424, 0.1989, 0.4434], ["Mg", "2i", 0.4924, 0.401, 0.1565], ["Ni", "2i", 0.1414, 0.8549, 0.0596], ["P", "2i", 0.1073, 0.5723, 0.2588], ["P", "2i", 0.3449, 0.0277, 0.804], ["O", "2i", 0.1171, 0.4067, 0.0935], ["O", "2i", 0.1195, 0.9539, 0.8676], ["O", "2i", 0.1488, 0.4801, 0.7019], ["O", "2i", 0.1554, 0.8019, 0.2618], ["O", "2i", 0.2477, 0.0026, 0.6315], ["O", "2i", 0.337, 0.547, 0.3737], ["O", "2i", 0.4553, 0.1158, 0.1887], ["O", "2i", 0.5041, 0.7384, 0.0778]], "relaxed_in": "r²SCAN+U (U = 2.4 eV on Ni)", "before_relaxation": {"source": "a calculated one from the Materials Project", "space_group": "P-1", "cell": {"a": 5.507, "b": 6.914, "c": 9.298, "alpha": 111.11, "beta": 101.18, "gamma": 97.99}, "sites": [["Sr", "2i", 0.2493, 0.1979, 0.4483], ["Mg", "2i", 0.4848, 0.3883, 0.1555], ["Ni", "2i", 0.1409, 0.8533, 0.0605], ["P", "2i", 0.1026, 0.5745, 0.2612], ["P", "2i", 0.3442, 0.0263, 0.8038], ["O", "2i", 0.117, 0.4076, 0.0971], ["O", "2i", 0.1214, 0.9545, 0.8695], ["O", "2i", 0.1609, 0.4727, 0.7072], ["O", "2i", 0.162, 0.8008, 0.2641], ["O", "2i", 0.2406, 0.0051, 0.6337], ["O", "2i", 0.3203, 0.5472, 0.3823], ["O", "2i", 0.4557, 0.1173, 0.1958], ["O", "2i", 0.4985, 0.7454, 0.0739]]}}, "values": {"formation_energy_eV_per_atom": -2.739, "energy_above_hull_meV_per_atom": 0, "band_gap_eV": 4.13, "gap_is_direct": true, "least_direct_gap_eV": 4.13, "density_g_per_cm3": 3.94, "volume_Å3_per_atom": 11.68, "magnetic_order": "antiferromagnetic", "kind_of_order_is_decided_in_this_method": true, "net_moment_μB_per_formula_unit": 0.0, "dimensions_of_bonding": 3, "is_polar": false, "nearest_neighbours_Å": {"P–O": 1.51, "Ni–O": 1.97, "Mg–O": 2.01, "Sr–O": 2.52}, "neighbours": {"Sr": "8 O at 2.52 to 2.89 Å [1 more O at 3.35 Å]", "Mg": "6 O (5 at 2.01 to 2.27 and 1 at 2.62 Å) [MgO₆ octahedron, uneven bonds, angles 67 to 110°]", "Ni": "6 O at 1.97 to 2.23 Å [NiO₆ octahedron, uneven bonds, angles 70 to 104°]", "P1 and P2": "4 O at 1.51 to 1.57 Å", "O1": "1 P at 1.55 Å, 1 Ni at 1.97 Å and 1 Mg at 2.03 Å", "O2": "1 P at 1.56 Å, 2 Ni at 2.08 and 2.10 Å and 1 Sr at 2.89 Å", "O3": "1 P at 1.54 Å, 1 Mg at 2.01 Å and 1 Sr at 2.66 Å", "O4": "1 P at 1.53 Å, 1 Ni at 2.00 Å (P–O–Ni 121°) and 1 Sr at 2.53 Å", "O5": "1 P at 1.51 Å and 2 Sr at 2.52 and 2.67 Å", "O6": "1 P at 1.55 Å, 1 Mg at 2.27 Å and 2 Sr at 2.54 and 2.66 Å", "O7": "1 P at 1.57 Å, 1 Mg at 2.04 Å, 1 Ni at 2.09 Å and 1 Sr at 2.73 Å", "O8": "1 P at 1.56 Å, 2 Mg at 2.03 and 2.62 Å and 1 Ni at 2.23 Å"}, "shortest_distances_of_other_pairs_Å": {"Mg–P": 2.71, "Ni–Ni": 3.03, "Mg–Ni": 3.32, "Sr–Ni": 3.35, "Sr–Mg": 3.57, "Mg–Mg": 3.58}, "lowest_mixture_of_other_formulas": [{"formula": "Mg3(PO4)2", "space_group": "P2_1/c", "share_of_atoms": 0.333, "formation_energy_eV_per_atom": -2.946, "structure_is_from": "the Materials Project"}, {"formula": "Sr2Ni(PO4)2", "space_group": "P2_1/c", "share_of_atoms": 0.333, "formation_energy_eV_per_atom": -2.841, "structure_is_from": "the Materials Project"}, {"formula": "SrNi2(PO4)2", "space_group": "P-1", "share_of_atoms": 0.333, "formation_energy_eV_per_atom": -2.425, "structure_is_from": "the Materials Project"}], "energy_above_that_mixture_meV_per_atom": -1}, "notes_on_the_results": {"notes": ["Through its 8 O, Sr shares a face with 1 Ni, edges with 2 Sr, 2 Mg and 1 P, and corners with 1 Ni and 6 P. Through its 6 O, Mg shares edges with 2 Sr, 1 Mg and 1 P, and corners with 4 Ni and 4 P. Through its 6 O, Ni shares a face with 1 Sr, edges with 1 Ni and 1 P, and corners with 1 Sr, 4 Mg and 4 P. Through its 4 O, P1 shares an edge with 1 Mg, and corners with 4 Sr, 1 Mg and 2 Ni. Through its 4 O, P2 shares edges with 1 Sr and 1 Ni, and corners with 2 Sr, 3 Mg and 2 Ni.", "The formation energy is relative to fcc Sr (ferromagnetic in r²SCAN, unlike the real metal; the moments lower that metal by about 8 meV per Sr atom), hcp Mg, Ni's fitted energy, black P (measured enthalpies usually start from red P or else from white P, which lies higher) and O₂'s fitted energy.", "Occupations of the d shells' natural orbitals, out of 1 for each spin, with U = 2.4 eV on Ni: Ni, majority 1.00 × 4, 0.99 and minority 1.00 × 3, 0.14, 0.12."]}, "run_times": {"relaxation_and_ground_state": ["The learned potential PET-OMat, first guess at the structure, which DFT may not use (26 atoms): 10 s on 4 vCPUs (Intel Xeon).", "r²SCAN+U single point, 25 runs (spin-polarised): from 9 s (26 atoms, 36 k-points) to 63 s (52 atoms, 80 k-points) on 16 vCPUs (AMD EPYC), summing to 7.9 min.", "r²SCAN+U single point (26 atoms, 36 k-points, light settings): 17 s on 4 vCPUs (AMD EPYC).", "r²SCAN+U relaxation (26 atoms, 36 k-points, spin-polarised, 7 steps): 30 s on 16 vCPUs (AMD EPYC).", "r²SCAN+U single point with band energies, 2 runs (52 atoms, 80 k-points, spin-polarised): 1.8 min (bands at 46 k-points) and 2.7 min (bands at 106 k-points) on 16 vCPUs (AMD EPYC).", "Together these used 3.5 vCPU-hours."]}}